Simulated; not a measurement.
{"pair": "C–Ni", "atomic_numbers": [6, 28], "series": ["Short-range repulsion between C and another atom", "Short-range repulsion between Ni and another atom"], "about": "The energy of two neutral atoms as they're pushed together, over that of the separate atoms in the same method. It sets how an ion scatters and slows in plasma etching, sputtering and implantation. Each value is that of the lowest electronic state found with the nuclei at rest. A real collision can be too fast to stay in that state, and can eject electrons, and in a solid the neighbours change the last few eV.", "method": "All-electron calculations in PySCF, spin-unrestricted, with scalar relativity (spin-free X2C), Gaussian nuclei, density fitting and no spin–orbit coupling. The basis is Dyall's uncontracted all-electron triple-zeta one, to which we added even-tempered diffuse functions, and d and f functions in its gaps. It has no counterpoise correction. Of the functionals, r²SCAN is the main one, and only ωB97M-V has a term for dispersion.", "search": "At each distance r²SCAN searched the spins and the numbers of filled σ, π, δ and φ orbitals, in the like double-zeta basis, with real orbitals and the symmetry C2v. It moved one electron at a time, tried the neighbouring distances' configurations and orbitals, and tried opposite spins on the two atoms. The other methods ranked up to twelve of its configurations within 2 eV of its lowest, in that basis. Its own lowest few and each of theirs were then run in the triple-zeta basis, where each method gives its lowest. They all start from r²SCAN's orbitals, so they can miss a state that it puts higher or lacks, as where Hartree–Fock would part the two spins further, or slide into another of the same symmetry. No solution's stability was tested, so one may be a saddle point, and too high. For each free atom, up to eight within 2 eV were run in every method. A d-block atom was also run from every high-spin filling of its s and d orbitals, and of their hybrids. Under about 100 eV, Hartree–Fock then made a like search of its own for the pair, and gives the lower of its two results. MP2 and CCSD(T) weren't run on that search's states.", "correlated_methods": "CCSD(T) is unrestricted MP2 in the triple-zeta basis, plus the difference between CCSD(T) and MP2 in the double-zeta one, without its highest empty orbitals. For the pair it's the lowest over the configurations that are lowest in r²SCAN, ωB97M-V or MP2. A run with an amplitude over 0.6 has broken down, and isn't counted, for the pair or for an atom. CCSD(T) also needs the same Hartree–Fock determinant in both bases. So under 100 eV it isn't given where a jump in the difference between their MP2 correlation energies suggests otherwise, as at about 0.2% of points. MP2 and CCSD(T) correlate all 34 electrons.", "formulas": "ZBL, Kr–C and Molière aren't calculations of this pair. They're the general screened Coulomb formulas that simulators of sputtering and implantation use, with the last two on Firsov's screening length, as in SDTrimSP's manual (Mutzke et al., report IPP 2019-02).", "numerical_checks": "A sample of 89 pairs was searched again, about twice as widely. Atoms with open d shells are the hardest to search, and there is one such atom in 39 of those pairs, and two in 14. Of the sample's 1845 distances, the second search was over 0.05 eV lower at 5 (at worst by 0.08 eV, for Mg–La at 2.2 Å, or 4% of its energy of 2.11 eV), and the first at 4 (at worst by 0.12 eV, for Br–Zr at 2 Å, or 7.1% of its energy of -1.67 eV). At 24 test geometries of 12 pairs, a much finer grid, exact integrals on the same density, and dropping fewer nearly dependent functions each moved r²SCAN's repulsion by at most 0.004 eV, and at most 0.7%.", "lab_check": "This sort of pair hasn't been checked against measurements, which we have only for pairs of noble gases. Pairs of noble gases missed our check against 26 curves of 14 pairs, which were fitted to the scattering of fast beams between 1954 and 1974, and mostly come from one review (Leonas, Sov. Phys. Usp. 15, 266 (1973)). At the middles of those curves, from 0.4 to 78 eV, r²SCAN's closest approach is off by a mean 5.4% (the mark was 5%, the signed mean is +3.7% and the worst 13%), CCSD(T)'s by 5.4% and the ZBL formula's by 9.7%. In its changes between pairs, of a mean 0.61 Å, r²SCAN is off by 21% (the mark was a third), with the right sign in 219 of the 222 over 0.1 Å.", "doubts": ["Some of these results are doubtful; see the notes after them."], "free_atoms_in_r²SCAN": {"C": {"spin": 2, "highest_filled_level_eV": -6.57}, "Ni": {"spin": 2, "highest_filled_level_eV": -5.02}}, "energies_eV": [{"distance_Å": 0.1, "r²SCAN": 11827.1, "LDA": 11820.7, "PBE0": 11826.3, "ωB97M-V": 11828.6, "Hartree–Fock": 11830.6, "MP2": 11827.8, "CCSD(T)": 11827.4, "ZBL": 11795.4, "Kr–C": 12030.1, "Molière": 11489.9}, {"distance_Å": 0.125, "r²SCAN": 8220.8, "LDA": 8214.1, "PBE0": 8220.2, "ωB97M-V": 8222.5, "Hartree–Fock": 8224.7, "MP2": 8222.3, "CCSD(T)": 8221.7, "ZBL": 8190.1, "Kr–C": 8356.8, "Molière": 7996.6}, {"distance_Å": 0.15, "r²SCAN": 5964.8, "LDA": 5958.4, "PBE0": 5964.3, "ωB97M-V": 5966.5, "Hartree–Fock": 5968.2, "MP2": 5966.3, "CCSD(T)": 5965.6, "ZBL": 5969.3, "Kr–C": 6103.9, "Molière": 5849.4}, {"distance_Å": 0.2, "r²SCAN": 3389.6, "LDA": 3384.6, "PBE0": 3389.2, "ωB97M-V": 3390.8, "Hartree–Fock": 3391.1, "MP2": 3390.2, "CCSD(T)": 3389.3, "ZBL": 3482.5, "Kr–C": 3594.5, "Molière": 3461.0}, {"distance_Å": 0.25, "r²SCAN": 2081.1, "LDA": 2076.8, "PBE0": 2080.8, "ωB97M-V": 2082.2, "Hartree–Fock": 2081.7, "MP2": 2081.3, "CCSD(T)": 2080.4, "ZBL": 2203.7, "Kr–C": 2306.1, "Molière": 2244.6}, {"distance_Å": 0.3, "r²SCAN": 1365.3, "LDA": 1361.1, "PBE0": 1365.0, "ωB97M-V": 1366.4, "Hartree–Fock": 1365.8, "MP2": 1365.5, "CCSD(T)": 1364.7, "ZBL": 1472.1, "Kr–C": 1564.1, "Molière": 1550.2}, {"distance_Å": 0.35, "r²SCAN": 944.9, "LDA": 940.9, "PBE0": 944.7, "ωB97M-V": 946.1, "Hartree–Fock": 946.1, "MP2": 945.6, "CCSD(T)": 944.8, "ZBL": 1023.2, "Kr–C": 1103.1, "Molière": 1120.3}, {"distance_Å": 0.4, "r²SCAN": 675.8, "LDA": 672.0, "PBE0": 675.8, "ωB97M-V": 677.1, "Hartree–Fock": 678.1, "MP2": 677.1, "CCSD(T)": 676.5, "ZBL": 733.6, "Kr–C": 800.9, "Molière": 837.3}, {"distance_Å": 0.45, "r²SCAN": 488.2, "LDA": 484.4, "PBE0": 488.2, "ωB97M-V": 489.4, "Hartree–Fock": 491.6, "MP2": 489.6, "CCSD(T)": 489.3, "ZBL": 539.3, "Kr–C": 595.0, "Molière": 641.8}, {"distance_Å": 0.5, "r²SCAN": 351.8, "LDA": 348.0, "PBE0": 351.8, "ωB97M-V": 352.8, "Hartree–Fock": 355.2, "MP2": 353.0, "CCSD(T)": 352.9, "ZBL": 404.8, "Kr–C": 450.3, "Molière": 501.5}, {"distance_Å": 0.6, "r²SCAN": 179.6, "LDA": 176.9, "PBE0": 179.6, "ωB97M-V": 180.3, "Hartree–Fock": 182.7, "MP2": 179.6, "CCSD(T)": 180.0, "ZBL": 239.6, "Kr–C": 269.8, "Molière": 319.2}, {"distance_Å": 0.7, "r²SCAN": 93.8, "LDA": 91.54, "PBE0": 93.82, "ωB97M-V": 94.36, "Hartree–Fock": 97.07, "MP2": 93.49, "CCSD(T)": 94.16, "ZBL": 149.3, "Kr–C": 169.5, "Molière": 211.1}, {"distance_Å": 0.8, "r²SCAN": 50.4, "LDA": 48.31, "PBE0": 50.53, "ωB97M-V": 50.93, "Hartree–Fock": 54.35, "MP2": 49.87, "CCSD(T)": 50.85, "ZBL": 96.62, "Kr–C": 110.4, "Molière": 143.1}, {"distance_Å": 0.9, "r²SCAN": 27.26, "LDA": 25.21, "PBE0": 27.5, "ωB97M-V": 27.82, "Hartree–Fock": 32.06, "MP2": 26.49, "CCSD(T)": 27.83, "ZBL": 64.4, "Kr–C": 74.12, "Molière": 98.82}, {"distance_Å": 1.0, "r²SCAN": 14.08, "LDA": 11.97, "PBE0": 14.45, "ωB97M-V": 14.72, "Hartree–Fock": 19.78, "MP2": 12.77, "CCSD(T)": 14.51, "ZBL": 43.95, "Kr–C": 50.92, "Molière": 69.16}, {"distance_Å": 1.1, "r²SCAN": 6.182, "LDA": 3.98, "PBE0": 6.678, "ωB97M-V": 6.874, "Hartree–Fock": 12.72, "MP2": 4.043, "CCSD(T)": 6.571, "ZBL": 30.57, "Kr–C": 35.65, "Molière": 48.92}, {"distance_Å": 1.2, "r²SCAN": 1.37, "LDA": -0.89, "PBE0": 1.985, "ωB97M-V": 2.12, "Hartree–Fock": 8.561, "MP2": -1.667, "CCSD(T)": 1.656, "ZBL": 21.62, "Kr–C": 25.35, "Molière": 34.89}, {"distance_Å": 1.3, "r²SCAN": -1.528, "LDA": -3.746, "PBE0": -0.819, "ωB97M-V": -0.673, "Hartree–Fock": 5.62, "MP2": -5.215, "CCSD(T)": -1.322, "ZBL": 15.52, "Kr–C": 18.24, "Molière": 25.07}, {"distance_Å": 1.4, "r²SCAN": -3.102, "LDA": -5.277, "PBE0": -2.333, "ωB97M-V": -2.183, "Hartree–Fock": 3.299, "MP2": -7.128, "CCSD(T)": -2.996, "ZBL": 11.28, "Kr–C": 13.26, "Molière": 18.12}], "closest_approach": {"about": "The turning point of a head-on collision with that energy in the centre-of-mass frame, by interpolating each method's energies.", "values": [{"energy_eV": 1, "distance_Å": {"r²SCAN": 1.21, "LDA": 1.155, "PBE0": 1.229, "ωB97M-V": 1.234, "MP2": 1.148, "CCSD(T)": 1.218, "ZBL": 2.3, "Kr–C": 2.287, "Molière": 2.349}, "formulas'_errors_in_%_of_r²SCAN's_distance": {"ZBL": 90.1, "Kr–C": 89.0, "Molière": 94.1}, "of_the_methods_but_Hartree–Fock": {"spread_in_%_of_r²SCAN's_distance": 7.1, "against_ZBL": "all stop the atoms closer together"}}, {"energy_eV": 3, "distance_Å": {"r²SCAN": 1.16, "LDA": 1.117, "PBE0": 1.174, "ωB97M-V": 1.177, "MP2": 1.115, "CCSD(T)": 1.167, "ZBL": 1.86, "Kr–C": 1.897, "Molière": 1.979}, "formulas'_errors_in_%_of_r²SCAN's_distance": {"ZBL": 60.3, "Kr–C": 63.5, "Molière": 70.6}, "of_the_methods_but_Hartree–Fock": {"spread_in_%_of_r²SCAN's_distance": 5.3, "against_ZBL": "all stop the atoms closer together"}}, {"energy_eV": 10, "distance_Å": {"r²SCAN": 1.045, "LDA": 1.02, "PBE0": 1.051, "ωB97M-V": 1.054, "Hartree–Fock": 1.161, "MP2": 1.027, "CCSD(T)": 1.051, "ZBL": 1.439, "Kr–C": 1.491, "Molière": 1.587}, "formulas'_errors_in_%_of_r²SCAN's_distance": {"ZBL": 37.6, "Kr–C": 42.6, "Molière": 51.8}, "of_the_methods_but_Hartree–Fock": {"spread_in_%_of_r²SCAN's_distance": 3.2, "against_ZBL": "all stop the atoms closer together"}}, {"energy_eV": 30, "distance_Å": {"r²SCAN": 0.885, "LDA": 0.874, "PBE0": 0.886, "ωB97M-V": 0.888, "Hartree–Fock": 0.913, "MP2": 0.881, "CCSD(T)": 0.888, "ZBL": 1.105, "Kr–C": 1.15, "Molière": 1.245}, "formulas'_errors_in_%_of_r²SCAN's_distance": {"ZBL": 24.9, "Kr–C": 30.0, "Molière": 40.8}, "of_the_methods_but_Hartree–Fock": {"spread_in_%_of_r²SCAN's_distance": 1.6, "against_ZBL": "all stop the atoms closer together"}}, {"energy_eV": 100, "distance_Å": {"r²SCAN": 0.69, "LDA": 0.686, "PBE0": 0.69, "ωB97M-V": 0.691, "Hartree–Fock": 0.695, "MP2": 0.689, "CCSD(T)": 0.69, "ZBL": 0.792, "Kr–C": 0.824, "Molière": 0.897}, "formulas'_errors_in_%_of_r²SCAN's_distance": {"ZBL": 14.8, "Kr–C": 19.5, "Molière": 30.0}, "of_the_methods_but_Hartree–Fock": {"spread_in_%_of_r²SCAN's_distance": 0.6, "against_ZBL": "all stop the atoms closer together"}}, {"energy_eV": 300, "distance_Å": {"r²SCAN": 0.524, "LDA": 0.522, "PBE0": 0.524, "ωB97M-V": 0.524, "Hartree–Fock": 0.525, "MP2": 0.524, "CCSD(T)": 0.524, "ZBL": 0.556, "Kr–C": 0.578, "Molière": 0.615}, "formulas'_errors_in_%_of_r²SCAN's_distance": {"ZBL": 6.1, "Kr–C": 10.5, "Molière": 17.4}, "of_the_methods_but_Hartree–Fock": {"spread_in_%_of_r²SCAN's_distance": 0.4, "against_ZBL": "all stop the atoms closer together"}}, {"energy_eV": 1000, "distance_Å": {"r²SCAN": 0.342, "LDA": 0.3414, "PBE0": 0.3419, "ωB97M-V": 0.3421, "Hartree–Fock": 0.3421, "MP2": 0.342, "CCSD(T)": 0.3419, "ZBL": 0.3533, "Kr–C": 0.3649, "Molière": 0.3689}, "formulas'_errors_in_%_of_r²SCAN's_distance": {"ZBL": 3.3, "Kr–C": 6.7, "Molière": 7.9}, "of_the_methods_but_Hartree–Fock": {"spread_in_%_of_r²SCAN's_distance": 0.2, "against_ZBL": "all stop the atoms closer together"}}, {"energy_eV": 3000, "distance_Å": {"r²SCAN": 0.2119, "LDA": 0.2117, "PBE0": 0.2119, "ωB97M-V": 0.2119, "Hartree–Fock": 0.2119, "MP2": 0.2119, "CCSD(T)": 0.2119, "ZBL": 0.2155, "Kr–C": 0.2195, "Molière": 0.2156}, "formulas'_errors_in_%_of_r²SCAN's_distance": {"ZBL": 1.7, "Kr–C": 3.6, "Molière": 1.7}, "of_the_methods_but_Hartree–Fock": {"spread_in_%_of_r²SCAN's_distance": 0.1, "against_ZBL": "all stop the atoms closer together"}}]}, "momentum_transfer_cross_section": {"about": "The classical scattering integral of 1 − cos θ over the impact area, at that energy in the centre-of-mass frame, by our own quadrature. A calculated curve counts only where it's positive, so the pair's attraction is left out. The nuclear stopping is the energy that the moving atom loses to one at rest, integrated over the impact area, and so is that area times half its loss in a head-on collision. It's for the elements' mean masses, and leaves out electronic stopping.", "values": [{"energy_eV": 100, "area_Å²": {"r²SCAN": 1.77, "LDA": 1.75, "PBE0": 1.77, "ωB97M-V": 1.78, "MP2": 1.78, "CCSD(T)": 1.78, "ZBL": 2.45, "Kr–C": 2.66, "Molière": 3.15}, "formulas'_errors_in_%_of_r²SCAN's_area": {"ZBL": 38.1, "Kr–C": 49.9, "Molière": 77.9}, "nuclear_stopping": {"C on Ni": {"energy_in_the_laboratory_eV": 120, "eV_Å²": {"r²SCAN": 60.3, "ZBL": 83.2}}, "Ni on C": {"energy_in_the_laboratory_eV": 589, "eV_Å²": {"r²SCAN": 294.0, "ZBL": 407.0}}}}, {"energy_eV": 300, "area_Å²": {"r²SCAN": 1.06, "LDA": 1.05, "PBE0": 1.05, "ωB97M-V": 1.06, "MP2": 1.06, "CCSD(T)": 1.06, "ZBL": 1.26, "Kr–C": 1.37, "Molière": 1.59}, "formulas'_errors_in_%_of_r²SCAN's_area": {"ZBL": 19.4, "Kr–C": 29.6, "Molière": 50.6}, "nuclear_stopping": {"C on Ni": {"energy_in_the_laboratory_eV": 361, "eV_Å²": {"r²SCAN": 108.0, "ZBL": 128.0}}, "Ni on C": {"energy_in_the_laboratory_eV": 1766, "eV_Å²": {"r²SCAN": 526.0, "ZBL": 628.0}}}}, {"energy_eV": 1000, "area_Å²": {"r²SCAN": 0.506, "LDA": 0.504, "PBE0": 0.506, "ωB97M-V": 0.507, "MP2": 0.508, "CCSD(T)": 0.507, "ZBL": 0.542, "Kr–C": 0.583, "Molière": 0.626}, "formulas'_errors_in_%_of_r²SCAN's_area": {"ZBL": 7.0, "Kr–C": 15.1, "Molière": 23.6}, "nuclear_stopping": {"C on Ni": {"energy_in_the_laboratory_eV": 1205, "eV_Å²": {"r²SCAN": 172.0, "ZBL": 184.0}}, "Ni on C": {"energy_in_the_laboratory_eV": 5887, "eV_Å²": {"r²SCAN": 841.0, "ZBL": 899.0}}}}, {"energy_eV": 3000, "area_Å²": {"r²SCAN": 0.209, "LDA": 0.208, "PBE0": 0.209, "ωB97M-V": 0.209, "MP2": 0.209, "CCSD(T)": 0.209, "ZBL": 0.219, "Kr–C": 0.231, "Molière": 0.23}, "formulas'_errors_in_%_of_r²SCAN's_area": {"ZBL": 5.1, "Kr–C": 10.6, "Molière": 10.1}, "nuclear_stopping": {"C on Ni": {"energy_in_the_laboratory_eV": 3614, "eV_Å²": {"r²SCAN": 213.0, "ZBL": 223.0}}, "Ni on C": {"energy_in_the_laboratory_eV": 17660, "eV_Å²": {"r²SCAN": 1040.0, "ZBL": 1090.0}}}}]}, "electronic_states": {"about": "In r²SCAN. The screening is the energy as a share of the bare nuclei's repulsion. The spin is the excess of electrons with one spin over those with the other, or 2S. Where S² is well over S(S + 1), the determinant mixes several spin states, and its spin needn't be the true ground state's. Other methods' spins are given where their lowest configuration's differs. A dipole is positive if the second atom's end is. The next configuration's energy is over the lowest's, and is given only where one that was run lies within 1 eV. It has to differ in its numbers of σ, π, δ or φ electrons, or of doubly filled orbitals.", "values": [{"distance_Å": 0.1, "screening": 0.489, "electrons": "16 σ, 14 π, 4 δ", "spin": 2, "S²": 2.01, "highest_filled_level_eV": -6.37, "dipole_D": -1.81, "starts_tried": 9}, {"distance_Å": 0.125, "screening": 0.425, "electrons": "16 σ, 14 π, 4 δ", "spin": 2, "S²": 2.02, "highest_filled_level_eV": -6.34, "dipole_D": -1.43, "starts_tried": 10}, {"distance_Å": 0.15, "screening": 0.37, "electrons": "16 σ, 14 π, 4 δ", "spin": 2, "S²": 2.03, "highest_filled_level_eV": -6.42, "dipole_D": -1.04, "starts_tried": 10}, {"distance_Å": 0.2, "screening": 0.28, "electrons": "16 σ, 14 π, 4 δ", "spin": 2, "S²": 2.04, "highest_filled_level_eV": -6.12, "dipole_D": -0.75, "starts_tried": 10}, {"distance_Å": 0.25, "screening": 0.215, "electrons": "16 σ, 14 π, 4 δ", "spin": 2, "S²": 2.05, "highest_filled_level_eV": -6.01, "dipole_D": -0.98, "starts_tried": 10}, {"distance_Å": 0.3, "screening": 0.169, "electrons": "16 σ, 14 π, 4 δ", "spin": 2, "S²": 2.04, "highest_filled_level_eV": -6.08, "dipole_D": -1.38, "starts_tried": 10}, {"distance_Å": 0.35, "screening": 0.137, "electrons": "16 σ, 14 π, 4 δ", "spin": 2, "S²": 2.04, "highest_filled_level_eV": -6.09, "dipole_D": -1.85, "starts_tried": 10}, {"distance_Å": 0.4, "screening": 0.112, "electrons": "16 σ, 14 π, 4 δ", "spin": 2, "S²": 2.03, "highest_filled_level_eV": -5.9, "dipole_D": -2.31, "starts_tried": 10}, {"distance_Å": 0.45, "screening": 0.0908, "electrons": "16 σ, 14 π, 4 δ", "spin": 2, "S²": 2.03, "highest_filled_level_eV": -5.8, "dipole_D": -2.52, "starts_tried": 14}, {"distance_Å": 0.5, "screening": 0.0727, "electrons": "16 σ, 14 π, 4 δ", "spin": 2, "S²": 2.26, "highest_filled_level_eV": -5.48, "dipole_D": -0.59, "spin_in_other_methods": {"Hartree–Fock": 4, "MP2": 4}, "next_configuration_eV": 0.26, "starts_tried": 16}, {"distance_Å": 0.6, "screening": 0.0446, "electrons": "17 σ, 13 π, 4 δ", "spin": 2, "S²": 2.0, "highest_filled_level_eV": -4.16, "dipole_D": -0.7, "next_configuration_eV": 0.42, "starts_tried": 11}, {"distance_Å": 0.7, "screening": 0.0271, "electrons": "17 σ, 13 π, 4 δ", "spin": 2, "S²": 2.0, "highest_filled_level_eV": -4.02, "dipole_D": -1.05, "spin_in_other_methods": {"LDA": 0}, "next_configuration_eV": 0.38, "starts_tried": 11}, {"distance_Å": 0.8, "screening": 0.0167, "electrons": "17 σ, 13 π, 4 δ", "spin": 2, "S²": 2.0, "highest_filled_level_eV": -4.04, "dipole_D": -0.99, "spin_in_other_methods": {"LDA": 0}, "next_configuration_eV": 0.36, "starts_tried": 11}, {"distance_Å": 0.9, "screening": 0.0101, "electrons": "17 σ, 13 π, 4 δ", "spin": 2, "S²": 2.0, "highest_filled_level_eV": -4.12, "dipole_D": -0.69, "spin_in_other_methods": {"LDA": 0}, "next_configuration_eV": 0.31, "starts_tried": 11}, {"distance_Å": 1.0, "screening": 0.00582, "electrons": "17 σ, 13 π, 4 δ", "spin": 2, "S²": 2.0, "highest_filled_level_eV": -4.22, "dipole_D": -0.23, "spin_in_other_methods": {"LDA": 0, "ωB97M-V": 0, "MP2": 0, "CCSD(T)": 0}, "next_configuration_eV": 0.21, "starts_tried": 11}, {"distance_Å": 1.1, "screening": 0.00281, "electrons": "17 σ, 13 π, 4 δ", "spin": 2, "S²": 2.01, "highest_filled_level_eV": -4.32, "dipole_D": 0.33, "spin_in_other_methods": {"LDA": 0, "ωB97M-V": 0, "MP2": 0, "CCSD(T)": 0}, "next_configuration_eV": 0.09, "starts_tried": 13}, {"distance_Å": 1.2, "screening": 0.000679, "electrons": "18 σ, 12 π, 4 δ", "spin": 0, "S²": 0.0, "highest_filled_level_eV": -4.99, "dipole_D": -0.16, "spin_in_other_methods": {"Hartree–Fock": 2}, "next_configuration_eV": 0.04, "starts_tried": 26}, {"distance_Å": 1.3, "screening": -0.000821, "electrons": "18 σ, 12 π, 4 δ", "spin": 0, "S²": 0.0, "highest_filled_level_eV": -5.13, "dipole_D": 0.55, "spin_in_other_methods": {"Hartree–Fock": 4}, "next_configuration_eV": 0.15, "starts_tried": 29}, {"distance_Å": 1.4, "screening": -0.0018, "electrons": "18 σ, 12 π, 4 δ", "spin": 0, "S²": 0.0, "highest_filled_level_eV": -5.22, "dipole_D": 1.14, "next_configuration_eV": 0.23, "starts_tried": 28}]}, "convergence_with_the_basis": [{"distance_Å": 0.2, "r²SCAN_eV": {"double_zeta": 3404.3, "triple_zeta": 3389.6, "quadruple_zeta": 3389.0}, "triple_over_quadruple_in_%": 0.0}, {"distance_Å": 0.5, "r²SCAN_eV": {"double_zeta": 356.5, "triple_zeta": 351.8, "quadruple_zeta": 351.4}, "triple_over_quadruple_in_%": 0.1}, {"distance_Å": 0.9, "r²SCAN_eV": {"double_zeta": 28.37, "triple_zeta": 27.26, "quadruple_zeta": 27.18}, "triple_over_quadruple_in_%": 0.3}, {"distance_Å": 1.2, "r²SCAN_eV": {"double_zeta": 1.678, "triple_zeta": 1.37, "quadruple_zeta": 1.344}, "triple_over_quadruple_in_%": 1.9}], "against_VASP": {"about": "How close VASP's PAW files can come. These are other runs than those above: r²SCAN without spin and with Fermi smearing of 0.3 eV, for the pair and its atoms, so that both codes treat spin and occupations alike. The values are free energies. VASP had its PBE-made files, a cubic box of 11 Å and the stated cutoff. Its error is against PySCF with all electrons, and includes those of its frozen cores, its overlapping spheres, its cutoff and its box, and that of PySCF's basis. The box's reached 3.5% in tests with Cs, at 3 eV. VASP's error is given as a percentage only where the all-electron repulsion is over 3 eV. A null is a run that didn't converge or finish, as VASP's may not where its spheres overlap far.", "values": [{"distance_Å": 0.6, "all_electrons_eV": 178.3, "VASP_eV": {"C and Ni at 400 eV": 161.9, "C and Ni_pv at 400 eV": 214.3, "C_h_GW and Ni_sv_GW at 900 eV": 161.9}, "error_in_%": {"C and Ni at 400 eV": -9.2, "C and Ni_pv at 400 eV": 20.2, "C_h_GW and Ni_sv_GW at 900 eV": -9.2}}, {"distance_Å": 0.7, "all_electrons_eV": 92.43, "VASP_eV": {"C and Ni at 400 eV": 95.7, "C and Ni_pv at 400 eV": 113.8, "C_h_GW and Ni_sv_GW at 900 eV": 83.01}, "error_in_%": {"C and Ni at 400 eV": 3.5, "C and Ni_pv at 400 eV": 23.1, "C_h_GW and Ni_sv_GW at 900 eV": -10.2}}, {"distance_Å": 0.8, "all_electrons_eV": 49.0, "VASP_eV": {"C and Ni at 400 eV": 56.37, "C and Ni_pv at 400 eV": 59.86, "C_h_GW and Ni_sv_GW at 900 eV": 44.98}, "error_in_%": {"C and Ni at 400 eV": 15.0, "C and Ni_pv at 400 eV": 22.2, "C_h_GW and Ni_sv_GW at 900 eV": -8.2}}, {"distance_Å": 0.9, "all_electrons_eV": 25.81, "VASP_eV": {"C and Ni at 400 eV": 31.93, "C and Ni_pv at 400 eV": 31.19, "C_h_GW and Ni_sv_GW at 900 eV": 24.65}, "error_in_%": {"C and Ni at 400 eV": 23.7, "C and Ni_pv at 400 eV": 20.8, "C_h_GW and Ni_sv_GW at 900 eV": -4.5}}, {"distance_Å": 1.0, "all_electrons_eV": 12.56, "VASP_eV": {"C and Ni at 400 eV": 16.72, "C and Ni_pv at 400 eV": 15.44, "C_h_GW and Ni_sv_GW at 900 eV": 12.43}, "error_in_%": {"C and Ni at 400 eV": 33.1, "C and Ni_pv at 400 eV": 22.9, "C_h_GW and Ni_sv_GW at 900 eV": -1.0}}, {"distance_Å": 1.1, "all_electrons_eV": 4.59, "VASP_eV": {"C and Ni at 400 eV": 7.149, "C and Ni_pv at 400 eV": 6.237, "C_h_GW and Ni_sv_GW at 900 eV": 4.684}, "error_in_%": {"C and Ni at 400 eV": 55.7, "C and Ni_pv at 400 eV": 35.9, "C_h_GW and Ni_sv_GW at 900 eV": 2.0}}, {"distance_Å": 1.2, "all_electrons_eV": -0.264, "VASP_eV": {"C and Ni at 400 eV": 1.184, "C and Ni_pv at 400 eV": 0.659, "C_h_GW and Ni_sv_GW at 900 eV": -0.171}}, {"distance_Å": 1.3, "all_electrons_eV": -3.122, "VASP_eV": {"C and Ni at 400 eV": -2.351, "C and Ni_pv at 400 eV": -2.649, "C_h_GW and Ni_sv_GW at 900 eV": -3.054}}, {"distance_Å": 1.4, "all_electrons_eV": -4.67, "VASP_eV": {"C and Ni at 400 eV": -4.267, "C and Ni_pv at 400 eV": -4.441, "C_h_GW and Ni_sv_GW at 900 eV": -4.619}}, {"distance_Å": 1.5, "all_electrons_eV": -5.368, "VASP_eV": {"C and Ni at 400 eV": -5.149, "C and Ni_pv at 400 eV": -5.253, "C_h_GW and Ni_sv_GW at 900 eV": -5.326}}, {"distance_Å": 1.6, "all_electrons_eV": -5.53, "VASP_eV": {"C and Ni at 400 eV": -5.401, "C and Ni_pv at 400 eV": -5.469, "C_h_GW and Ni_sv_GW at 900 eV": -5.497}}, {"distance_Å": 1.8, "all_electrons_eV": -5.034, "VASP_eV": {"C and Ni at 400 eV": -4.974, "C and Ni_pv at 400 eV": -5.01, "C_h_GW and Ni_sv_GW at 900 eV": -5.011}}]}, "notes_on_the_results": {"doubts": ["The free Ni atom was run several times, for different pairs, and ended in determinants within 0.001 eV of each other, which differ in how its open shell is filled. Their highest filled levels run from -5.02 to -4.99 eV, so that level is unsure by 0.6%.", "At 1, 1.1, 1.2, 1.3, 1.4 Å MP2 is over 1.5 eV and over 10% from CCSD(T), so its second order isn't enough there."]}, "run_times": ["a free atom's levels in PySCF, in r²SCAN and then Hartree–Fock, to choose its frozen core, 2 runs (1 atoms): 2 to 14 s each on 16 vCPUs (AMD EPYC).", "all-electron runs of a free atom in PySCF: a search of its configurations in r²SCAN, and then LDA, PBE0, ωB97M-V, Hartree–Fock, MP2 and CCSD(T), 2 runs (1 atoms): 6 to 200 s each on 16 vCPUs (AMD EPYC).", "all-electron runs of the pair at each distance in PySCF: a search of its configurations in r²SCAN, and then LDA, PBE0, ωB97M-V, Hartree–Fock, MP2 and CCSD(T) (2 atoms): 2,252 s on 16 vCPUs (AMD EPYC).", "a search of the pair's configurations, in all-electron Hartree–Fock in PySCF (2 atoms): 210 s on 16 vCPUs (Intel Xeon).", "all-electron runs of a free atom in PySCF, from each high-spin filling of its s and d orbitals: r²SCAN, LDA, PBE0, ωB97M-V, Hartree–Fock, MP2 and CCSD(T) (1 atoms): 283 s on 16 vCPUs (Intel Xeon).", "all-electron r²SCAN single points without spin in PySCF, of the pair and its atoms (2 atoms): 51 s on 16 vCPUs (AMD EPYC)."]}